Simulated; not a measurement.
{"formula": "ScZr3C2", "space_group": "P-3m1", "property": "electric field gradients and quadrupole couplings", "method": {"name": "r²SCAN", "program": "dft", "known_error": "In our tests on 74 crystals, 83 quadrupole couplings of various elements lay typically 10% from the measured ones, and within 25% four times in five, though small ones can be far off."}, "notes": ["The gradients are for atoms at rest. Vzz is the tensor's principal value of largest size. A coupling is the size of eQVzz/h, for the isotope's tabulated quadrupole moment Q (Stone, IAEA, INDC(NDS)-0833, 2021). A site's number counts its element's sites in the structure's order."], "caution": "Some of these results are doubtful; see the notes after them.", "structure": {"cell": {"a": 6.655, "c": 5.507}, "sites": [["Sc", "2d", "1/3", "2/3", 0.2333], ["Zr", "6i", 0.1694, 0.8306, 0.7744], ["C", "1a", 0, 0, 0], ["C", "3e", 0.5, 0, 0]], "relaxed_in": "r²SCAN", "starting_structure": "a calculated one from the Alexandria database"}, "values": {"sites": {"Sc": {"Vzz_1e21_V_per_m2": -0.28, "asymmetry": 0.0, "Vzz_axis": "along c", "isotope": "45Sc", "quadrupole_coupling_size_MHz": 1.48, "highest_NQR_line_MHz": 0.316}, "Zr": {"Vzz_1e21_V_per_m2": 1.97, "asymmetry": 0.97, "isotope": "91Zr", "quadrupole_coupling_size_MHz": 8.37, "highest_NQR_line_MHz": 2.22}, "C1": {"Vzz_1e21_V_per_m2": 0.46, "asymmetry": 0.0}, "C2": {"Vzz_1e21_V_per_m2": 0.51, "asymmetry": 0.5}}}, "ground_state": {"method": "r²SCAN", "program": "dft", "energy_above_hull_meV_per_atom": 98, "magnetic_order": "none"}, "notes_on_the_results": {"notes": ["At Zr, C1 and C2, a coarser mesh of k-points may change the gradient by up to a quarter, or by 0.04 × 10²¹ V/m² where it is small.", "Where the asymmetry is near 1, Vzz's sign and axis say little."]}, "run_times": {"this_property": ["r²SCAN single point with electric field gradients (12 atoms, 1,125 k-points): 8 s on 16 vCPUs (AMD EPYC).", "r²SCAN single point with electric field gradients (12 atoms, 576 k-points): 25 s on 4 vCPUs (Intel Xeon).", "Together these used 3.8 vCPU-minutes."]}}